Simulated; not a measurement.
{"formula": "LiRhSn4", "space_group": "I4/mcm", "property": "optical response and colour of a metal", "method": {"name": "r²SCAN", "program": "dft", "known_error": "In our tests on 21 metals, its reflectance near 633 nm missed the measured one by 4 percentage points in the median, but by 19 to 28 in copper, TiN and AuAl₂, and in an earlier test by 38 in VN."}, "notes": ["The spectrum is that of independent particles, without local fields or spin–orbit coupling. The free electrons' damping isn't calculated, but taken as 0.1 eV. The transitions between bands are smeared by 0.1 eV, and their lifetimes, which would smooth peaks and dips, are left out.", "A reflectance is a flat surface's at normal incidence, and the colour is that of its mirror reflection in daylight. They and ε are means over polarisations. The film is free-standing and has that mean ε, and the sunlight is AM1.5G. The sphere is far smaller than the wavelength, and a value for a range is a mean over photon energy.", "The lowest plasmon is taken as the first energy at which ε₁ rises through zero with an ε₂ under 2, or under 5 if that zero is sharp. The strongest peak of energy loss can lie far higher. Over 8 eV ε₁ often grazes zero, so the plasmon can be many eV wide, and another zero could have counted. Its energy hasn't been tested against measurement."], "structure": {"cell": {"a": 6.639, "c": 11.406}, "sites": [["Li", "4c", 0, 0, 0], ["Rh", "4a", 0, 0, 0.25], ["Sn", "16l", 0.1594, 0.6594, 0.1362]], "relaxed_in": "r²SCAN", "starting_structure": "a measured one from the Crystallography Open Database"}, "values": {"unscreened_plasma_energy_of_free_electrons_eV": 3.37, "least_unscreened_plasma_energy_over_polarisations_eV": 2.3, "polarisation_of_plasmon_and_onset": "along c", "lowest_plasmon_eV": 14.48, "interband_onset_eV": null, "reflectance_percent": {"450 nm": 59, "550 nm": 60, "633 nm": 63, "650 nm": 63}, "permittivity_at_633_nm": {"ε1": -4.3, "ε2": 28}, "interband_ε2": {"0.5 eV": 37, "0.75 eV": 28, "1 eV": 37, "1.25 eV": 55, "1.5 eV": 46, "2 eV": 26, "3 eV": 21, "5 eV": 8.0}, "plasmonic_quality_−ε1/ε2_at_633_nm": 0.16, "colour_CIELAB": {"L*": 82, "a*": 1, "b*": 1, "C*": 2}, "sunlight_absorbed_by_an_opaque_piece_percent": 37, "daylight_through_a_10_nm_film_percent": 17, "width_of_hyperbolic_range_eV": 0.0, "absorption_of_a_small_sphere_in_water_um2_per_um3": {"400 to 700 nm": 11, "700 to 1350 nm": 2.6}, "mean_interband_ε2_from_800_to_2500_nm": 41}, "ground_state": {"method": "r²SCAN", "program": "dft", "energy_above_hull_meV_per_atom": 0, "magnetic_order": "none"}, "notes_on_the_results": {"notes": ["The free electrons' plasma energy is 3.37 eV (2.3 across c and 4.8 along c). The plasmon is given for light polarised along c, where the crystal conducts best. That polarisation's ε₁ first rises through zero at 0.81 eV, but with an ε₂ of 43 that is too damped to count as a plasmon. The lowest zero that is sharp, or has little loss, is the plasmon at 14.48 eV.", "Up to 8 eV, the mean ε₂ of the transitions between bands has a local peak of 55 at 1.3 eV. For light polarised along c, the ε₂ of the transitions between bands is already over 1 at 0.3 eV, the lowest energy that is looked at, so no onset is given. A clear window, in which it stays under 1 just above the plasmon, is looked for only where the plasmon lies under 5 eV.", "At 633 nm, by axis, ε is 3.8 + 29i across c and −20 + 25i along c. Depending on the polarisation, it reflects 58% across c and 74% along c, a contrast of 17 points by the unrounded values.", "The absorption of a small sphere of it in water has no strong, clear peak between 0.5 and 5 eV, but rises to 60 μm² per μm³ by 5 eV. The sphere's plasmon needs ε₁ near −3.5 and a small ε₂.", "From 1.19 eV to 2.92 eV, ε₁ is negative for one polarisation and positive for another, and that is the widest of several such stretches. But to count as hyperbolic it has to be larger in size than ε₂ in both, and no such range is 0.05 eV wide. Within that stretch it comes nearest at 1.41 eV, where ε is 16 + 49i across c and −18 + 57i along c."]}, "run_times": {"this_property": ["r²SCAN single point with independent-particle optics (12 atoms, 245 k-points, 82 empty bands): 44 min on 4 vCPUs (AMD EPYC)."]}}